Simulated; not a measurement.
{"formula": "AgAlS2", "space_group": "I-42d", "property": "large polarons", "method": {"name": "r²SCAN, by Fröhlich's model and Feynman's solution of it, from the band masses, the Born charges and the vibrations at Γ", "program": "dft", "known_error": "In our tests on six simple semiconductors and halides, the electrons' coupling lay within 20% of the value that follows from measurements in five (listed by Devreese, arXiv:cond-mat/0004497) and was half of it in CuCl (whose measured phonon we took from memory), and holes, edges of d or f bands and compounds of Pb, Bi or Po weren't tested."}, "notes": ["Masses are in electron masses, at the polar phonons' energy from each band edge, and α is the Fröhlich coupling. The model leaves out short-range forces, which can trap a carrier whatever its α.", "Here k is in the reciprocal vectors of the cell that is given.", "The remaining notes are on the crystal's structure and ground state.", "r²SCAN puts Cu's and Ag's filled d levels too high, so such a compound's gap is typically 0.6 to 1.1 eV too narrow, and can close."], "values": {"electron_frohlich_coupling": 0.527, "electron_polaron_binding_meV": 23, "electron_polaron_mass_m_e": 0.27, "hole_frohlich_coupling": null, "hole_polaron_binding_meV": null, "hole_polaron_mass_m_e": null, "mean_longitudinal_polar_phonon_meV": 44}, "structure": {"cell": {"a": 5.73, "c": 10.345}, "sites": [["Ag", "4a", 0, 0, 0], ["Al", "4b", 0, 0, 0.5], ["S", "8d", 0.2952, 0.25, 0.125]], "relaxed_in": "r²SCAN", "starting_structure": "a calculated one from the Open Quantum Materials Database"}, "ground_state": {"method": "r²SCAN", "program": "dft", "energy_above_hull_meV_per_atom": 0, "magnetic_order": "none"}, "notes_on_the_results": {"notes": ["ε∞ is 5.26 and ε₀ is 7.61, and 1/ε∞ − 1/ε₀, as a mean over directions, is 0.0588. The longitudinal polar modes that screen most lie between 15 and 61 meV. One mean stands for them only roughly.", "Electrons, at Γ: the conductivity mass is 0.24, and α uses ⟨√m⟩² = 0.24. Summed over the polar modes, α is 0.53, and with a mean phonon of 44 meV the length √(ħ/2mω) is 18.8 Å. The polaron is bound by 23.5 meV, and its mass is 0.27.", "Holes, at a point near k = (0.57, 0, 0): the conductivity mass is 1.4, and α uses ⟨√m⟩² = 1.5. Summed over the polar modes, α is 1.29, and with a mean phonon of 44 meV the length √(ħ/2mω) is 7.7 Å. The polaron is bound by 58.2 meV, and its mass is 1.8. None of these numbers for the holes counts as a value, since in r²SCAN another valley at Γ, or a flat stretch of the band, lies within 0.05 eV of their edge, and the model leaves that out.", "The remaining notes are on the crystal's structure and ground state.", "The crystal's relaxation began in space group Cc with 8 atoms in the primitive cell, and ended within 0.03 Å of the higher symmetry of space group I-42d."]}, "run_times": {"this_property": ["r²SCAN DFPT Γ-point phonons, permittivity and Born charges with their ground state (8 atoms, 100 k-points, further k-points of its own for the field's response): 36 s on 16 vCPUs (AMD EPYC).", "r²SCAN single point with band energies, 5 runs (8 atoms, 60 k-points): from 8 s (bands at 17 k-points) to 19 s (bands at 105 k-points) on 4 vCPUs (AMD EPYC), summing to 60 s.", "r²SCAN single point with band energies (8 atoms, 60 k-points, bands at 393 k-points): 17 s on 16 vCPUs (AMD EPYC).", "Together these used 18 vCPU-minutes."]}}